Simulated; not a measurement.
{"formula": "La4Bi2Sb", "space_group": "I-42d", "property": "electric field gradients and quadrupole couplings", "method": {"name": "r²SCAN+rVV10", "program": "dft", "known_error": "In our tests on 74 crystals, none a known magnet or with a U, 83 quadrupole couplings lay typically 10% from the measured ones, but small ones can be far off, and in four salts with nearly degenerate d orbitals Fe's Mössbauer splittings were mostly 1.6 to 3 times too large."}, "notes": ["The gradients are for atoms at rest. Vzz is the tensor's principal value of largest size. A coupling is the size of eQVzz/h, for the isotope's tabulated quadrupole moment Q (Stone, IAEA, INDC(NDS)-0833, 2021, and for Bi arXiv:2503.19488). The gradients are calculated with harder PAW data than usual, which can change the gradients at elements other than Bi by about a tenth.", "Spin–orbit coupling is left out, which can move the gradients at and beside Bi and Sb. In our tests it moved some heavy elements' by next to nothing, and Bi's in Bi₂Se₃ by over half.", "The gradients are those of the magnetic state, whose order, uneven filling of the orbitals or slight distortion can give a site a gradient or an asymmetry that the structure's symmetry forbids. Where it makes a site's atoms differ, the largest is given. An NQR line leaves out the hyperfine field of that order, which would split it."], "caution": "Some of these results are doubtful; see the notes after them.", "values": {"sites": {"La": {"Vzz_1e21_V_per_m2": -3.64, "asymmetry": 0.4, "isotope": "139La", "quadrupole_coupling_size_MHz": 18.1, "highest_NQR_line_MHz": 3.82}, "Bi": {"Vzz_1e21_V_per_m2": 15.0, "asymmetry": 0.27, "Vzz_axis": "at right angles to c", "isotope": "209Bi", "quadrupole_coupling_size_MHz": 153, "highest_NQR_line_MHz": 25.4}, "Sb": {"Vzz_1e21_V_per_m2": 8.14, "asymmetry": 0.0, "isotope": "121Sb", "quadrupole_coupling_size_MHz": 107, "highest_NQR_line_MHz": 32.1}}}, "structure": {"cell": {"a": 9.79, "c": 9.819}, "sites": [["La", "16e", 0.0704, 0.183, 0.3009], ["Bi", "8d", 0.3787, 0.25, 0.125], ["Sb", "4a", 0, 0, 0]], "relaxed_in": "r²SCAN+rVV10", "starting_structure": "a calculated one from the Alexandria database"}, "ground_state": {"method": "r²SCAN+rVV10", "program": "dft", "energy_above_hull_meV_per_atom": 17, "magnetic_order": "ferromagnetic"}, "notes_on_the_results": {"notes": ["By Löwdin's projections, Bi's p orbital along the axis of Vzz holds 1.25 electrons, and the two across it 1.26 each on average. These counts move charge from anions to cations, so they compare only between sites with like neighbours, and to about 0.03 electron. In our tests an imbalance of under 0.2 electron followed the gradient poorly.", "At La and Sb, a coarser mesh of k-points may change the gradient by up to a quarter, or by 0.04 × 10²¹ V/m² where it is small.", "The remaining notes are on the crystal's structure and ground state.", "DFT often gives a metal weak moments that the real one lacks, so this one's may not be real."]}, "run_times": {"this_property": ["r²SCAN+rVV10 single point with electric field gradients, 2 runs (14 atoms, spin-polarised, 800 eV cutoff): 3.0 min (192 k-points) and 6.8 min (8×8×8 k-mesh) on 16 vCPUs (AMD EPYC).", "r²SCAN+rVV10 single point (14 atoms, 192 k-points, spin-polarised): 1.8 min on 16 vCPUs (AMD EPYC).", "Together these used 3.1 vCPU-hours."]}}